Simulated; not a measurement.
{"formula": "TiV5W4", "space_group": "P4/mmm", "property": "plasma frequency and Fermi velocity", "method": {"name": "r²SCAN", "program": "The DFT code and BoltzTraP2 26.3.1", "known_error": "In our tests on 28 metals, its plasma frequencies missed the measured ones by 13% in the median and were mostly too high, most of all in the magnets Fe and FeSn, at 1.7 and 2.6 times the measured."}, "notes": ["BoltzTraP2 interpolated the bands from 891 irreducible k-points. The sums over the Fermi surface are at 300 K, without spin–orbit coupling. The plasma frequency is Drude's, unscreened. All electrons are taken to have one mean free path λ, which isn't calculated. Correlations that make electrons heavier are left out.", "These are the figures of the magnetic order that is given, and can change much with that order.", "The remaining notes are on the crystal's structure and ground state.", "r²SCAN can give a metal moments that are too large, or that the real one lacks, and can choose the wrong order."], "caution": "The crystal's structure or ground state is in some doubt; see the notes after the results.", "values": {"plasma_frequency_eV": 5.5, "rms_fermi_velocity_1e5_m_per_s": 4.16, "resistivity_times_mean_free_path_1e-16_ohm_m2": 7.48, "lowest_plasma_frequency_eV": 3.74, "highest_plasma_frequency_eV": 6.19, "resistivity_times_mean_free_path_along_best_axis_1e-16_ohm_m2": 5.86, "resistivity_times_mean_free_path_along_worst_axis_1e-16_ohm_m2": 16.8, "spin_polarisation_of_current_percent": 4}, "structure": {"cell": {"a": 3.075, "c": 15.488}, "sites": [["Ti", "1a", 0, 0, 0], ["V", "1d", 0.5, 0.5, 0.5], ["V", "2h", 0.5, 0.5, 0.1076], ["V", "2h", 0.5, 0.5, 0.3026], ["W", "2g", 0, 0, 0.2025], ["W", "2g", 0, 0, 0.4013]], "relaxed_in": "r²SCAN", "starting_structure": "a calculated one from the Alexandria database"}, "ground_state": {"method": "r²SCAN", "program": "dft", "energy_above_hull_meV_per_atom": 31, "magnetic_order": "ferromagnetic", "kind_of_order_is_decided_in_this_method": false}, "notes_on_the_results": {"notes": ["The plasma frequency is 6.19 eV in the ab plane and 3.74 along c, with a root mean square of 5.50.", "The resistivity times λ is 5.86 × 10⁻¹⁶ Ω m² in the ab plane and 16.8 along c, with a harmonic mean of 7.48.", "The mean plasma frequency is 3.97 eV for the majority spin and 3.80 eV for the minority spin, which add in squares. In these sums the two spins have 0.40 and 0.58 states per eV and atom, with root-mean-square velocities of 4.71 and 3.74 × 10⁵ m/s. With one relaxation time, the current's spin polarisation is 4%, in favour of the majority spin.", "The remaining notes are on the crystal's structure and ground state.", "The magnetic order is undecided, since the lowest states are too close to rank with confidence."]}, "run_times": {"this_property": ["r²SCAN single point with band energies, 8 runs (10 atoms, 576 k-points, spin-polarised): from 11 s (bands at 144 k-points) to 36 s (bands at 320 k-points) on 16 vCPUs (AMD EPYC), summing to 3.5 min.", "BoltzTraP2, band interpolation and Boltzmann transport, 4 runs (10 atoms, 30 bands): from 7 s (63 irreducible k-points) to 17 s (891 irreducible k-points) on 4 vCPUs (AMD EPYC), summing to 40 s.", "Together these used 58 vCPU-minutes."]}}